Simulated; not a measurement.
{"formula": "CuTa2O6", "space_group": "Immm", "property": "magnetic ground state among collinear orders", "method": {"name": "r²SCAN+U (U = 3 eV on Cu)", "program": "dft", "known_error": "It can choose the wrong order, or give one to a crystal that really has none, and on three antiferromagnets of divalent Cu in our tests, r²SCAN with a U made the strongest coupling 1.3 to 1.9 times the measured one. Its competing phases and elements may have used any of our builds. Put on one zero, their energies agreed within 0.13 meV per atom in nine of ten, but about one magnetic run in fifty ended in another state."}, "notes": ["The moments are spins alone, and a site's is that within a sphere whose radius is about 0.4 of its atom's shortest bond.", "A label such as Cu1 counts that element's sites, in the structure's order.", "The values with spin–orbit coupling rest on a further run, with no atom moved and the spins started along c. All the others leave it out.", "In our tests on ten oxides and oxychlorides of divalent Cu, the gap in r²SCAN with a U missed measured ones by 0.4 eV on average, and was from 1.0 too narrow to 0.4 too wide."], "caution": "Some of these results are doubtful; see the notes after them.", "values": {"magnetic_order": "antiferromagnetic", "kind_of_order_is_decided_in_this_method": true, "net_moment_μB_per_formula_unit": 0.0, "site_moments_μB": {"Cu1": [0.7, -0.7], "Cu2": [0.7, -0.7], "O2": [0.06, -0.06], "O3": [0.05, -0.05]}, "with_spin_orbit": {"sizes_of_spin_moments_μB": {"Cu": 0.7}}, "without_it_on_the_same_k_points": {"sizes_of_spin_moments_μB": {"Cu": 0.7}}, "list_of_orders": [{"order": "the ground state's order (spins opposed in all of the Cu1–Cu2 pairs at 3.78 Å, none at 5.31 Å and none of the Cu1–Cu1 pairs at 7.46 Å)", "energy_meV_per_magnetic_atom": -5.3}, {"order": "spins opposed in none of the Cu1–Cu2 pairs at 3.78 Å, all at 5.31 Å and none of the Cu1–Cu1 pairs at 7.46 Å", "energy_meV_per_magnetic_atom": -4.5}, {"order": "spins opposed in none of the Cu1–Cu2 pairs at 3.78 Å, half at 5.31 Å and all of the Cu1–Cu1 pairs at 7.46 Å", "energy_meV_per_magnetic_atom": -4.4}, {"order": "parallel spins", "energy_meV_per_magnetic_atom": 0}]}, "structure": {"cell": {"a": 7.46, "b": 7.554, "c": 7.563}, "sites": [["Cu", "2a", 0, 0, 0], ["Cu", "2c", 0.5, 0.5, 0], ["Ta", "8k", 0.25, 0.25, 0.25], ["O", "8l", 0, 0.3028, 0.2056], ["O", "8m", 0.1926, 0, 0.1784], ["O", "8n", 0.3128, 0.3153, 0]], "relaxed_in": "r²SCAN+U (U = 3 eV on Cu)", "starting_structure": "a calculated one from the Materials Project"}, "ground_state": {"method": "r²SCAN+U", "program": "dft", "energy_above_hull_meV_per_atom": 18}, "notes_on_the_results": {"notes": ["By their coarse meshes of k-points, the list's energies can be several meV off.", "The crystal lies 18 meV per atom above another structure of this formula, one from OQMD in space group Pmmm.", "Spins are opposed in all of the Cu1–Cu2 pairs at 3.78 Å and in none at 5.31 Å. The spins form alternating (001) layers, 3.8 Å apart.", "This is the lowest state found from nine collinear starts. The list's distances and energies, per Cu, are from rougher runs with fewer k-points, on the structure relaxed from parallel spins. With the full k-points, and relaxed only where that promised a gain, this state lies 5.3 meV per Cu below parallel spins. Relaxing this order promised next to no gain, so its structure is the one to which the parallel start relaxed. The list leaves out further states, from −4.0 up.", "The electrons with a U may settle in several states, and this is the lowest that a search found in this cell."]}}